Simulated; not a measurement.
{"fragment": "SiC", "formula": "SiC", "face": "RhAl(110)", "about": "Part of a survey of atoms and small clusters of C, B, Si and P, some with N or O, which a precursor or co-reactant might leave in the thermal atomic layer deposition of RhAl on itself. The slab was cut from the crystal at rev-vdW-DF2's lattice (a = 2.990 Å), and is 6.4 Å thick, with its lowest 50% of atoms held and Al and Rh outermost. In rev-vdW-DF2 it had the lowest surface energy of 8 endings of 5 low-index faces that aren't polar, each in its smallest cell, at chemical potentials midway between those of the film's equilibria with its two neighbouring solids. In rev-vdW-DF2's tests of this slab with Cl, CO and an adatom, a finer k-mesh than the energies' moved an energy of adsorption by up to 0.04 eV (2.3%), a wider cell (where the site was the same) by 0.009 eV (0.5%), and more held layers by 0.06 eV (3.7%), where the percentages are of those energies' mean size.", "method": "Plane-wave PAW DFT. rev-vdW-DF2 made the structures and vibrations, from starts that learned potentials proposed, and r²SCAN+rVV10, optB88-vdW and RPBE are single points on those structures. optB88-vdW is close kin to rev-vdW-DF2, so their agreement shows little, and RPBE has no dispersion, so it binds large fragments too weakly. A star marks what is adsorbed. Each fragment is alone in its cell on a clean face, where a film that grows is crowded and rough. Energies are electronic, with no zero-point energy unless they say so. The slab is Al32Rh32, with its lowest 32 atoms held, in a cell of 1.01 nm² by 22.5 Å, with a dipole correction. Its k-mesh is 2×2 shifted for structures and 3×3 for energies, which are extrapolated from a Gaussian smearing of 0.2 eV. Each energy had a search for lower electronic states. rev-vdW-DF2's also tested for a magnet, and the other methods have spin only where it found one. Free molecules and solids were relaxed in rev-vdW-DF2 too, in cells and meshes of their own, and each method has one cutoff for them and the slab. Atoms count as bonded within 1.22 times the sum of their covalent radii plus 0.1 Å, and hollows of different stacking aren't told apart. Wavenumbers are with the slab held still, so by the reduced mass the stretch of a bond to one of its atoms is too low, by up to about half where that atom is much the lighter.", "search": "The learned potential PET-MAD relaxed 40 starts, which were made by docking it at random sites. It then tried 16 changes to the lowest. Another learned potential relaxed 48 more starts. DFT relaxed 5 of the proposed structures.", "known_errors": ["Against 9 binding energies of H, O and small molecules on Ru, Rh and Ir, derived from measurements, the mean absolute error was 0.33 eV (29% of the mean size) in rev-vdW-DF2, 0.49 (43%) in r²SCAN+rVV10, 0.33 (29%) in optB88-vdW and 0.29 (25%) in RPBE. In rev-vdW-DF2, all of them were too strong. RPBE's error is mostly that of NH₃ and two alkanes, which it binds too weakly or not at all. In rev-vdW-DF2, 7 differences between them of over 0.2 eV (0.61 on average) were 25% off, and 100% had the right sign. So rev-vdW-DF2 missed our pass mark (0.2 eV and 25%, with differences under 50% off and 85% right in sign). Trends between faces are barely tested. No measured case had a halogen, a precursor or a large ligand, or was on Mo or a compound.", "No measured case had B, Si, P, a bare cluster or a C–C scission, and the error in an energy of formation grows with each atom.", "A random 75 early fragments were searched again, about three times as hard and from another seed. In rev-vdW-DF2 that found a state over 0.1 eV lower (3% of a mean formation energy) in 6 of them, by at most 0.8 eV. The larger ones among them had had about 50 to 65 starts on PET-MAD, where later ones have 112."], "formation_energy_eV": {"reaction": "CH4(g) + SiH4(g) → SiC* + 4 H2(g)", "rev-vdW-DF2": 2.03, "r²SCAN+rVV10": 2.27, "optB88-vdW": 2.11, "RPBE": 2.64, "range": "0.61 eV, 27% of their mean size (0.24 eV without RPBE)", "signs": "agree"}, "in_rev-vdW-DF2": {"bonded": "C to 2 Al and 1 Rh; Si to 2 Al and 1 Rh", "bonds_to_the_slab_Å": {"C1–Rh(s)": [1.98], "C1–Al(s)": [2.09, 2.09], "Si2–Rh(s)": [2.43], "Si2–Al(s)": [2.74, 2.74]}, "own_bonds_Å": {"C1–Si2": 1.79}, "bader_charge_e": -1.04, "bader_charges_e": {"C1": -2.0, "Si2": 0.96}, "work_function_eV": {"clean": 5.05, "with_it": 4.98}, "d_band_centre_of_the_bonded_atoms_when_clean_eV": -1.61, "largest_move_of_a_slab_atom_Å": 0.12, "wavenumbers_cm-1": "121 211 238 436 437 834", "poses_and_their_eV_above_it_on_the_structures_mesh": [["C to 2 Al and 1 Rh; Si to 2 Al and 1 Rh", 0.0], ["C to 2 Al and 1 Rh; Si to 1 Al and 2 Rh", 0.03], ["C to 1 Al and 2 Rh; Si to 1 Al and 2 Rh", 0.12]], "structure_Å": "C1 0.00 0.00 1.15; Si2 -1.29 0.92 1.97; Al(s) -1.44 -0.95 -0.03; Al(s) 0.42 1.68 -0.03; Rh(s) 1.24 -0.88 -0.12; Rh(s) -2.30 1.63 -0.13"}, "run_times": ["a search for a fragment's poses with the learned potential PET-MAD (66 atoms): 86 s on 16 vCPUs (AMD EPYC).", "relaxations with a learned potential, and not DFT (66 atoms): 5 s on one shared H100.", "rev-vdW-DF2 relaxation of a slab, 6 runs (64 to 66 atoms): 21 to 94 s each on 16 vCPUs (AMD EPYC, Intel Xeon).", "rev-vdW-DF2 single point on a slab, with a search for lower electronic states, 4 runs (64 to 66 atoms): 12 to 202 s each on 16 vCPUs (AMD EPYC).", "r²SCAN+rVV10 single point on a slab, with a search for lower electronic states, 2 runs (64 to 66 atoms): 55 to 281 s each on 16 vCPUs (AMD EPYC, Intel Xeon).", "optB88-vdW single point on a slab, with a search for lower electronic states, 2 runs (64 to 66 atoms): 19 to 57 s each on 16 vCPUs (AMD EPYC, Intel Xeon).", "RPBE single point on a slab, with a search for lower electronic states, 2 runs (64 to 66 atoms): 16 to 24 s each on 16 vCPUs (AMD EPYC).", "rev-vdW-DF2 force constants of an adsorbate by finite differences in the DFT code (66 atoms): 111 s on 16 vCPUs (AMD EPYC)."]}